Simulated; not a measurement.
{"formula": "Ba2Au3Sn6", "space_group": "P-62m", "property": "plasma frequency and Fermi velocity", "method": {"name": "r²SCAN", "program": "The DFT code and BoltzTraP2 26.3.1", "known_error": "In our tests on 28 metals, its plasma frequencies missed the measured ones by 13% in the median and were mostly too high, most of all in the magnets Fe and FeSn, at 1.7 and 2.6 times the measured."}, "notes": ["BoltzTraP2 interpolated the bands from 160 irreducible k-points. The sums over the Fermi surface are at 300 K, without spin–orbit coupling. The plasma frequency is Drude's, unscreened. All electrons are taken to have one mean free path λ, which isn't calculated. Correlations that make electrons heavier are left out.", "The remaining notes are on the crystal's structure and ground state.", "r²SCAN puts grey tin, the reference for Sn, about 0.1 eV per atom too far below white tin, the metal (against the real difference in Mehl et al., arXiv:2010.07168). So a metal's formation energy can be about 0.1 eV too high for each Sn atom, as our fit to measured intermetallics also finds, with a wide scatter. That changes its energy above the hull only where elemental Sn is a competing phase."], "values": {"plasma_frequency_eV": 2.98, "rms_fermi_velocity_1e5_m_per_s": 5.5, "resistivity_times_mean_free_path_1e-16_ohm_m2": 34.0, "lowest_plasma_frequency_eV": 2.7, "highest_plasma_frequency_eV": 3.47, "resistivity_times_mean_free_path_along_best_axis_1e-16_ohm_m2": 25.5, "resistivity_times_mean_free_path_along_worst_axis_1e-16_ohm_m2": 40.8}, "structure": {"cell": {"a": 8.55, "c": 4.87}, "sites": [["Ba", "2c", "1/3", "2/3", 0], ["Au", "3g", 0.3537, 0, 0.5], ["Sn", "3f", 0.2022, 0, 0], ["Sn", "3g", 0.6748, 0, 0.5]], "relaxed_in": "r²SCAN", "starting_structure": "a calculated one from the Alexandria database"}, "ground_state": {"method": "r²SCAN", "program": "dft", "energy_above_hull_meV_per_atom": 74, "magnetic_order": "none"}, "notes_on_the_results": {"notes": ["The plasma frequency is 2.70 eV in the ab plane and 3.47 along c, with a root mean square of 2.98. On their own k-mesh, these sums have 0.31 states per eV and atom at the Fermi level.", "The resistivity times λ is 40.8 × 10⁻¹⁶ Ω m² in the ab plane and 25.5 along c, with a harmonic mean of 34.0."]}, "run_times": {"this_property": ["r²SCAN single point with band energies (11 atoms, 200 k-points, bands at 42 k-points): 64 s on 4 vCPUs (Intel Xeon).", "r²SCAN single point with band energies, 4 runs (11 atoms, 200 k-points): from 23 s (bands at 80 k-points) to 87 s (bands at 320 k-points) on 16 vCPUs, summing to 2.8 min.", "BoltzTraP2, band interpolation and Boltzmann transport, 3 runs (11 atoms, 6 bands): from 4 s (42 irreducible k-points) to 6 s (160 irreducible k-points) on 4 vCPUs (AMD EPYC), summing to 15 s.", "Together these used 49 vCPU-minutes."]}}